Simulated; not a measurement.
{"formula": "Zr2Pd4ZnAl", "space_group": "P-3m1", "property": "electric field gradients and quadrupole couplings", "method": {"name": "r²SCAN", "program": "our DFT code", "known_error": "In our tests on 74 crystals, 83 quadrupole couplings of various elements lay typically 10% from the measured ones, and within 25% four times in five, though small ones can be far off."}, "notes": ["The gradients are for atoms at rest. Vzz is the tensor's principal value of largest size. A coupling is the size of eQVzz/h, for the isotope's tabulated quadrupole moment Q (Stone, IAEA, INDC(NDS)-0833, 2021). A site's number counts its element's sites in the structure's order."], "caution": "Some of these results are doubtful; see the notes after them.", "structure": {"cell": {"a": 4.282, "c": 8.573}, "sites": [["Zr", "2d", "1/3", "2/3", 0.2493], ["Pd", "2d", "1/3", "2/3", 0.586], ["Pd", "2d", "1/3", "2/3", 0.9128], ["Zn", "1a", 0, 0, 0], ["Al", "1b", 0, 0, 0.5]], "relaxed_in": "r²SCAN", "starting_structure": "a calculated one from the Open Quantum Materials Database"}, "values": {"sites": {"Zr": {"Vzz_1e21_V_per_m2": -6.77, "asymmetry": 0.0, "isotope": "91Zr", "quadrupole_coupling_size_MHz": 28.8, "highest_NQR_line_MHz": 8.65}, "Pd1": {"Vzz_1e21_V_per_m2": -3.52, "asymmetry": 0.0, "isotope": "105Pd", "quadrupole_coupling_size_MHz": 56.2, "highest_NQR_line_MHz": 16.8}, "Pd2": {"Vzz_1e21_V_per_m2": -5.93, "asymmetry": 0.0, "isotope": "105Pd", "quadrupole_coupling_size_MHz": 94.6, "highest_NQR_line_MHz": 28.4}, "Zn": {"Vzz_1e21_V_per_m2": 6.55, "asymmetry": 0.0, "isotope": "67Zn", "quadrupole_coupling_size_MHz": 19.3, "highest_NQR_line_MHz": 5.79}, "Al": {"Vzz_1e21_V_per_m2": 3.64, "asymmetry": 0.0, "Vzz_axis": "along c", "isotope": "27Al", "quadrupole_coupling_size_MHz": 12.9, "highest_NQR_line_MHz": 3.87}}}, "ground_state": {"method": "r²SCAN", "program": "our DFT code", "energy_above_hull_meV_per_atom": 15, "magnetic_order": "none"}, "notes_on_the_results": {"notes": ["By Löwdin's projections, Al's p orbital along the axis of Vzz holds 0.73 electrons, and the two across it 0.88 each on average. These counts move charge from anions to cations, so they compare only between sites with like neighbours, and to about 0.03 electron. In our tests an imbalance of under 0.2 electron followed the gradient poorly.", "The gradient at Pd1 and Pd2 is what is left of large parts that cancel. In our repeats of gradients over 0.3 × 10²¹ V/m² that passed our other checks, our DFT code's and VASP's sizes differed by over a quarter at 3 of 36 sites of Pd and 12 of 55 of Pt.", "At Zr, Pd1, Pd2 and Zn, a coarser mesh of k-points may change the gradient by up to a quarter, or by 0.04 × 10²¹ V/m² where it is small."]}, "run_times": {"this_property": ["Our DFT code, r²SCAN single point with electric field gradients, 2 runs (8 atoms): 12 s (1,800 k-points) and 17 s (3,630 k-points) on 16 vCPUs (AMD EPYC).", "Our DFT code, r²SCAN single point (8 atoms, 882 k-points): 26 s on 4 vCPUs (AMD EPYC).", "Together these used 9.5 vCPU-minutes."]}}